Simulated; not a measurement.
{"series": "Fluorite oxides with 4 Gd on cation sites, 2 Ce on cation sites and 2 anion vacancies, in a cell of 32 formula units, stress-free", "what_changes": "the host", "about": "These values are gathered from the members' own records, and the series may have further members that aren't given here. A pair of members is compared in the methods that have both. The methods disagree on it if two put it in opposite orders, each by more than any stated margin, and it's otherwise too close to tell if one is within that margin. Signs are counted likewise. A percentage is null where the mean size is within the margin. Agreement between methods doesn't show that they're right.", "quantities": [{"quantity": "the monoclinic (P2₁/c) phase's energy over the polar phase's, in meV per formula unit"}, {"quantity": "the tetragonal (P4₂/nmc) phase's energy over the polar phase's, in meV per formula unit"}, {"quantity": "the polar phase's gap, in eV", "methods_and_checks": ["DFT, from structures that the learned potential PET-MAD proposed. Each semilocal functional has its own relaxations, and any other method is a single point on those of r²SCAN+rVV10. The gap counts a defect's level. The nearest checks against measurements follow. The HSE06 gap, against a film of Hf0.5Zr0.5O2: 6% too high on 1 value (mark 10%). This met our marks."], "members": [{"member": "Hf0.5Zr0.5O2", "note": "The polar phase isn't kept in PBEsol and LDA. Its own record lists a doubt. The cell that is listed as the polar phase is strongly distorted, and lies 42% of the way to the tetragonal phase. Of two searches for the stress-free polar phase, before any neutral vacancy was added, the less distorted cell was kept, which lay 42% of the way to another phase or variant. The other, at 43%, was 12 meV per formula unit lower in r²SCAN+rVV10.", "r²SCAN+rVV10": 2.38, "r²SCAN": 2.33, "HSE06": 3.94}, {"member": "HfO2", "note": "The polar phase isn't kept in PBEsol and LDA. Its own record lists a doubt. The cell that is listed as the polar phase is strongly distorted, and lies 41% of the way to the tetragonal phase.", "r²SCAN+rVV10": 2.07, "r²SCAN": 2.05, "HSE06": 3.52}, {"member": "ZrO2", "note": "No value, as the polar phase distorted past our own limits for counting it as that phase, or changed its variant."}], "agreement": {"margin": 0.03, "all methods": {"on_each_member's_sign": {"agree": 2, "disagree": 0}, "on_each_pair's_order": {"agree": 1, "disagree": 0}}, "r²SCAN against r²SCAN+rVV10": {"on_each_member's_sign": {"agree": 2, "disagree": 0}, "on_each_pair's_order": {"agree": 1, "disagree": 0}, "mean_difference": -0.035, "mean_absolute_difference_as_percent_of_the_mean_size": 1.6, "mean_absolute_difference_in_changes_between_members_as_percent_of_their_mean_size": 9.7}, "HSE06 against r²SCAN+rVV10": {"on_each_member's_sign": {"agree": 2, "disagree": 0}, "on_each_pair's_order": {"agree": 1, "disagree": 0}, "mean_difference": 1.51, "mean_absolute_difference_as_percent_of_the_mean_size": 67.6, "mean_absolute_difference_in_changes_between_members_as_percent_of_their_mean_size": 35.5}}}]}